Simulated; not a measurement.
{"formula": "C7H6N6O2", "space_group": "P-1", "property": "band gap under pressure", "method": {"name": "r²SCAN+rVV10, from cells of slightly less and more volume with the shape and atoms relaxed, at 0 K", "program": "dft", "known_error": "In our tests of r²SCAN on nine mostly stiff crystals without moments, the gap's dE/d ln V was on average 1.0 eV from the measured one and its dE/dP 7 meV per GPa, though a soft crystal's error per GPa can be many times that."}, "notes": ["Its molecules, chains or layers are only weakly bound to one another, so the modulus, and any slope per GPa, is rough.", "The remaining notes are on the crystal's structure and ground state.", "In a crystal of molecules, the gap in r²SCAN+rVV10 was typically 35 to 45% narrower than by G₀W₀ in our tests."], "values": {"gap_slope_with_pressure_meV_per_GPa": -87.5, "gap_slope_with_log_volume_eV": 1.36, "least_direct_gap_slope_with_log_volume_eV": 1.4, "hydrostatic_bulk_modulus_GPa": 15.5}, "structure": {"cell": {"a": 7.797, "b": 7.756, "c": 8.447, "alpha": 70.5, "beta": 72.28, "gamma": 60.77}, "sites": [["C", "2i", 0.0266, 0.1937, 0.1721], ["C", "2i", 0.0251, 0.1052, 0.7418], ["C", "2i", 0.0792, 0.9049, 0.8308], ["C", "2i", 0.1267, 0.7923, 0.3548], ["C", "2i", 0.1829, 0.0905, 0.2643], ["C", "2i", 0.2323, 0.8917, 0.3582], ["C", "2i", 0.3583, 0.3171, 0.1377], ["H", "2i", 0.0149, 0.6491, 0.8935], ["H", "2i", 0.1611, 0.6379, 0.4256], ["H", "2i", 0.2025, 0.8284, 0.8996], ["H", "2i", 0.3251, 0.2741, 0.9244], ["H", "2i", 0.3517, 0.8172, 0.432], ["H", "2i", 0.4276, 0.4424, 0.8934], ["O", "2i", 0.054, 0.397, 0.7106], ["O", "2i", 0.2821, 0.1108, 0.8172], ["N", "2i", 0.1276, 0.2118, 0.7555], ["N", "2i", 0.2891, 0.1932, 0.2659], ["N", "2i", 0.3307, 0.1867, 0.4145], ["N", "2i", 0.3475, 0.3637, 0.9727], ["N", "2i", 0.4175, 0.3019, 0.3755], ["N", "2i", 0.4389, 0.3859, 0.2065]], "relaxed_in": "r²SCAN+rVV10", "starting_structure": "a measured one from the Crystallography Open Database"}, "ground_state": {"method": "r²SCAN+rVV10", "program": "dft", "energy_above_hull_meV_per_atom": 404, "band_gap_eV": 2.1, "magnetic_order": "none"}, "notes_on_the_results": {"notes": ["With 2% less and more volume (steps of 0.02 in ln V), and the shape and atoms relaxed, the pressure changes by +0.34 and −0.28 GPa, which is a bulk modulus of 15.5 GPa. Each 1% of volume changes a by 0.11%, b by 0.27% and c by 0.34%, and the angles too.", "The r²SCAN+rVV10 gap changes by −28 meV when squeezed and by +27 meV when stretched, so dE/d ln V is 1.36 eV and dE/dP is −87.5 meV per GPa.", "The least direct gap changes by −29 meV when squeezed and by +27 meV when stretched, so its dE/d ln V is 1.40 eV and its dE/dP is −89.9 meV per GPa.", "The remaining notes are on the crystal's structure and ground state.", "Its volume ends 7% smaller than in the measured structure from which it began. The calculation leaves out thermal and zero-point expansion."]}, "run_times": {"this_property": ["r²SCAN+rVV10 relaxation in a fixed cell, 11 runs (42 atoms, 100 k-points): from 12 s (2 steps) to 93 s (10 steps) on 16 vCPUs, summing to 8.6 min.", "r²SCAN+rVV10 single point with band energies, 3 runs (42 atoms, 3×3×3 k-mesh): from 7 s to 12 s (both of those: bands at 56 k-points) on 16 vCPUs (AMD EPYC), summing to 30 s.", "Together these used 2.4 vCPU-hours."]}}